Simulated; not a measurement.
{"material": "amorphous SiO₂/largely crystalline HfO₂ with an oxide layer of 75% Ca and 25% Li", "family": "dipole layers between amorphous silica and largely crystalline hafnia", "design": {"dopant": "Ca", "codopant": "Li", "share": 25}, "added_cations_1e14_per_cm2": {"Ca": 5.44, "Li": 1.81}, "method": "Learned potentials made this structure. NEP89 quenched the two films, and PET-MAD relaxed them, and then, with every mass set to 25 u, melted the middle of the stack at 5000 K, held it at 3200 K for 4.5 ps, cooled it to 1400 K in 9 ps and then to 100 K, and relaxed it. r²SCAN at 500 eV (PAW, Γ point, dipole correction) then relaxed it for up to 12 steps, towards 0.12 eV/Å. Atoms tagged 0 stayed where the potentials put them, and those tagged 2 moved as one body. The undoped stacks' and crystalline oxides' values were calculated beforehand in the DFT code, with the same PAW files. A threshold shift is the vacuum step of a blank, which is the same stack with a layer of HfO₂, less this stack's.", "check_against_measurements": "This method missed its check: for six elements, differences between mean shifts were 0.32 V off, where 0.25 was allowed and predicting no change gives 0.44. That supports a large change's direction, and not its size. The other quantities are unchecked. No measured shift was compared for Ca. No measured shift was compared for Li.", "limits": "There is no silicon channel, gate metal or fixed charge, and the layer was put at the interface by hand. The potentials have no explicit long-range electrostatics. PET-MAD's energies favour large dipoles more than r²SCAN's do, so it probably exaggerates differences between layers. The slab's free faces can set its gap. The melt's height is fixed by an assumed volume for each oxide, which the added thickness mostly repeats.", "note": "This is one small glass. Its step scatters from glass to glass by 0.6 to 1.2 V, depending on the layer, so only the mean of many is a prediction. A state's shares are as the DFT code divides it among the atoms, and another division would give other shares.", "zero_of_the_shifts": "The blank only adds HfO₂ to HfO₂, which should shift nothing, yet its vacuum step lies 0.26 ± 0.05 V from that of the stack with no layer, for an unknown cause. So the zero of these shifts is unsure by about that much, and those from the blank were mostly more negative than the measured ones.", "threshold_shift_of_all_cells_V": {"mean": -0.834, "standard_error": 0.082, "cells": 124, "mean_from_the_stack_with_no_layer": -0.563}, "r2SCAN": {"vacuum_step_hafnia_less_silica_eV": -1.074, "slab_gap_eV": 4.28, "highest_filled_state_shares": {"O": 0.94, "Si": 0.04, "Hf": 0.01, "Ca": 0.01, "Li": 0.0}, "lowest_empty_state_shares": {"O": 0.4, "Si": 0.0, "Hf": 0.59, "Ca": 0.01, "Li": 0.0}, "threshold_shift_V": -0.518, "largest_force_left_eV_per_angstrom": 0.091, "dopants": {"Ca": {"effective_coordination_number": 4.76, "oxygen_bond_angstrom": 2.38, "share_of_its_oxygens_on_Si": 0.46, "share_of_its_oxygens_on_Hf": 0.64}, "Li": {"effective_coordination_number": 3.28, "oxygen_bond_angstrom": 1.992, "share_of_its_oxygens_on_Si": 1.0, "share_of_its_oxygens_on_Hf": 0.0}}, "Si_O_Si_bridges": 39, "oxygens_on_one_Si": 17, "O_O_bonds": 0}, "structure_from_the_learned_potentials": {"cell_angstrom": [10.5, 10.5, 28.0], "elements": "O O O Si O Si O Si O O O Si Si O Si O Si O O Si O O O Si Si O O O Si Si O Si O Si O Si O Si O Si O O Si O Si O O O O Si O O O O O O O O O O Si O Si O Si O O O O O Si O O O O O Hf O Hf Hf Hf Hf O O O O Hf O O Hf O O Hf O O Hf O O Hf O O O Hf O O O O Hf O Hf Hf O O O Hf O Hf O Hf O Hf O O Hf O O O O O O O O O O Hf Hf O Hf O Hf O O Hf O Ca Ca Ca O O Li O Ca Li O O O Ca Ca O", "tags": "000101100101110000010110110111000110101010011011010010101100001101010001111121112211212122222212221121112121221222111212111222212112112122122112111111111111111", "positions_angstrom": [[5.747, 2.725, 7.5], [1.735, 3.892, 5.531], [0.318, 4.396, 7.678], [6.333, 2.917, 9.018], [6.294, 5.914, 7.36], [2.543, 1.087, 12.434], [1.238, 1.272, 11.396], [0.259, 4.372, 6.05], [9.318, 0.576, 5.27], [4.34, 0.098, 17.693], [5.131, 6.697, 5.264], [0.068, 8.163, 11.564], [0.701, 4.974, 9.17], [6.953, 8.577, 11.798], [8.843, 1.992, 5.93], [10.344, 5.91, 5.647], [7.461, 5.685, 8.462], [9.013, 8.357, 5.909], [1.593, 8.544, 7.634], [6.103, 7.722, 10.802], [6.5, 4.325, 5.309], [5.644, 8.837, 9.629], [10.228, 9.694, 12.109], [5.953, 2.95, 5.911], [1.576, 7.954, 9.104], [7.404, 6.492, 9.955], [3.918, 0.04, 8.496], [9.291, 7.16, 11.75], [4.25, 8.019, 15.345], [4.233, 8.942, 8.851], [9.634, 3.344, 5.44], [9.035, 6.769, 6.111], [1.346, 0.962, 8.302], [10.21, 0.724, 11.451], [1.854, 1.586, 13.834], [6.416, 5.857, 5.73], [0.316, 8.429, 9.967], [2.049, 9.017, 6.151], [7.076, 1.686, 9.644], [10.226, 0.905, 8.333], [9.781, 5.349, 9.891], [4.352, 7.884, 7.603], [3.193, 3.701, 6.259], [1.592, 6.353, 9.024], [8.716, 5.851, 11.005], [0.735, 9.336, 5.294], [2.988, 8.412, 9.776], [8.213, 4.628, 11.856], [9.304, 1.963, 7.499], [4.258, 3.823, 14.342], [8.743, 6.346, 7.684], [9.842, 10.011, 7.606], [5.663, 7.658, 14.714], [4.4, 3.028, 5.346], [3.588, 2.064, 11.592], [3.531, 5.275, 6.74], [5.201, 3.475, 10.12], [9.04, 1.56, 12.148], [7.236, 1.981, 5.595], [2.794, 10.474, 6.258], [9.833, 9.723, 6.006], [7.792, 6.409, 5.156], [4.962, 2.99, 11.701], [6.258, 2.278, 12.29], [3.943, 6.858, 6.366], [9.772, 0.812, 9.869], [7.516, 4.09, 8.779], [6.691, 0.693, 16.185], [2.828, 7.73, 5.553], [3.059, 2.506, 7.381], [2.815, 0.906, 7.611], [1.616, 4.135, 10.146], [9.09, 7.948, 19.11], [2.191, 0.189, 19.074], [8.598, 7.991, 16.133], [7.283, 3.287, 17.06], [0.502, 5.528, 22.414], [4.42, 4.228, 12.71], [7.313, 6.728, 15.348], [0.52, 1.358, 18.641], [2.253, 8.192, 21.309], [7.501, 5.528, 22.414], [1.171, 9.333, 16.44], [9.706, 10.451, 18.092], [7.502, 6.781, 20.83], [2.61, 7.967, 19.139], [9.251, 8.192, 21.312], [0.895, 6.899, 17.252], [7.5, 4.057, 21.026], [5.748, 2.941, 21.316], [0.5, 9.307, 21.026], [9.25, 4.38, 22.841], [7.503, 0.276, 22.42], [7.499, 1.53, 20.838], [1.583, 1.595, 16.927], [0.501, 0.275, 22.42], [5.756, 9.629, 22.841], [2.251, 4.378, 22.843], [2.228, 5.815, 16.233], [2.126, 2.9, 19.235], [7.504, 9.309, 21.022], [5.878, 7.994, 19.176], [7.498, 6.626, 18.789], [2.971, 7.142, 14.785], [5.746, 1.573, 22.792], [9.775, 2.676, 15.257], [2.249, 6.821, 22.781], [2.725, 9.365, 17.668], [5.751, 6.823, 22.784], [4.0, 5.528, 22.412], [5.536, 4.12, 17.433], [3.998, 4.055, 21.024], [9.249, 9.627, 22.844], [9.253, 1.571, 22.792], [10.023, 8.528, 17.38], [2.684, 4.213, 14.803], [1.244, 2.684, 15.375], [2.248, 1.568, 22.794], [4.886, 0.879, 15.822], [5.748, 4.382, 22.838], [3.721, 1.743, 18.739], [5.538, 2.655, 19.126], [3.482, 5.245, 17.657], [2.249, 2.938, 21.318], [0.501, 6.78, 20.828], [4.001, 6.781, 20.828], [2.254, 9.626, 22.839], [8.372, 5.07, 15.111], [9.254, 6.821, 22.786], [4.013, 7.762, 16.972], [0.775, 4.392, 16.586], [0.501, 1.528, 20.836], [5.78, 5.328, 19.126], [4.964, 6.7, 11.114], [9.249, 2.94, 21.317], [4.328, 6.777, 18.786], [3.998, 1.529, 20.836], [5.754, 8.192, 21.309], [4.272, 2.576, 16.942], [4.003, 0.275, 22.419], [4.006, 9.308, 21.025], [9.594, 2.802, 18.661], [9.093, 4.0, 16.707], [0.501, 4.055, 21.026], [8.061, 3.129, 13.558], [0.58, 5.245, 18.941], [7.554, 1.271, 18.229], [1.322, 7.529, 12.313], [5.256, 4.624, 15.325], [2.212, 2.476, 10.195], [3.038, 10.113, 12.562], [6.999, 0.299, 11.354], [8.378, 2.875, 10.682], [6.499, 6.224, 17.014], [8.966, 5.43, 18.15], [4.496, 2.228, 14.371], [1.798, 9.094, 14.009], [2.964, 5.998, 11.444], [3.858, 9.602, 15.279]]}, "structure_after_r2SCAN": {"cell_angstrom": [10.5, 10.5, 28.0], "elements": "O O O Si O Si O Si O O O Si Si O Si O Si O O Si O O O Si Si O O O Si Si O Si O Si O Si O Si O Si O O Si O Si O O O O Si O O O O O O O O O O Si O Si O Si O O O O O Si O O O O O Hf O Hf Hf Hf Hf O O O O Hf O O Hf O O Hf O O Hf O O Hf O O O Hf O O O O Hf O Hf Hf O O O Hf O Hf O Hf O Hf O O Hf O O O O O O O O O O Hf Hf O Hf O Hf O O Hf O Ca Ca Ca O O Li O Ca Li O O O Ca Ca O", "tags": "000101100101110000010110110111000110101010011011010010101100001101010001111121112211212122222212221121112121221222111212111222212112112122122112111111111111111", "positions_angstrom": [[5.747, 2.725, 7.5], [1.735, 3.892, 5.531], [0.318, 4.396, 7.678], [6.379, 2.893, 8.982], [6.294, 5.914, 7.36], [2.652, 0.968, 12.263], [1.298, 1.195, 11.297], [0.259, 4.372, 6.05], [9.318, 0.576, 5.27], [4.574, -0.07, 17.432], [5.131, 6.697, 5.264], [0.068, 8.112, 11.537], [0.709, 4.966, 9.169], [6.978, 8.541, 11.764], [8.843, 1.992, 5.93], [10.344, 5.91, 5.647], [7.461, 5.685, 8.462], [9.013, 8.357, 5.909], [1.593, 8.544, 7.634], [6.108, 7.709, 10.769], [6.5, 4.325, 5.309], [5.653, 8.838, 9.61], [10.266, 9.651, 12.076], [5.953, 2.95, 5.911], [1.58, 7.93, 9.096], [7.419, 6.477, 9.956], [3.918, 0.04, 8.496], [9.293, 7.115, 11.78], [4.453, 7.858, 15.062], [4.228, 8.942, 8.852], [9.634, 3.344, 5.44], [9.035, 6.769, 6.111], [1.346, 0.962, 8.302], [10.262, 0.684, 11.425], [1.99, 1.376, 13.702], [6.416, 5.857, 5.73], [0.286, 8.365, 9.936], [2.049, 9.017, 6.151], [7.131, 1.652, 9.573], [10.226, 0.905, 8.333], [9.793, 5.341, 9.892], [4.352, 7.884, 7.603], [3.193, 3.701, 6.259], [1.61, 6.331, 8.995], [8.719, 5.814, 11.008], [0.735, 9.336, 5.294], [2.982, 8.407, 9.763], [8.212, 4.59, 11.856], [9.304, 1.963, 7.499], [4.424, 3.699, 14.174], [8.743, 6.346, 7.684], [9.842, 10.011, 7.606], [5.872, 7.482, 14.464], [4.4, 3.028, 5.346], [3.644, 2.008, 11.449], [3.531, 5.275, 6.74], [5.232, 3.448, 10.034], [9.118, 1.535, 12.139], [7.236, 1.981, 5.595], [2.794, 10.474, 6.258], [9.833, 9.723, 6.006], [7.792, 6.409, 5.156], [5.029, 2.91, 11.58], [6.345, 2.212, 12.146], [3.943, 6.858, 6.366], [9.77, 0.768, 9.86], [7.516, 4.09, 8.779], [6.899, 0.648, 15.836], [2.828, 7.73, 5.553], [3.059, 2.506, 7.381], [2.815, 0.906, 7.611], [1.619, 4.121, 10.148], [9.339, 7.842, 18.863], [2.425, 0.025, 18.822], [8.824, 7.852, 15.919], [7.536, 3.162, 16.841], [0.773, 5.38, 22.166], [4.522, 4.157, 12.568], [7.546, 6.602, 15.103], [0.765, 1.219, 18.423], [2.524, 8.045, 21.061], [7.772, 5.381, 22.166], [1.396, 9.24, 16.198], [9.929, 10.342, 17.848], [7.773, 6.634, 20.582], [2.876, 7.821, 18.9], [9.522, 8.044, 21.064], [1.148, 6.823, 17.027], [7.77, 3.91, 20.778], [6.019, 2.794, 21.068], [0.771, 9.16, 20.778], [9.521, 4.233, 22.593], [7.774, 0.129, 22.172], [7.77, 1.383, 20.59], [1.825, 1.476, 16.711], [0.772, 0.128, 22.172], [6.027, 9.482, 22.594], [2.522, 4.231, 22.596], [2.461, 5.718, 16.023], [2.4, 2.745, 18.992], [7.775, 9.162, 20.775], [6.128, 7.869, 18.915], [7.753, 6.518, 18.54], [3.172, 6.992, 14.492], [6.017, 1.426, 22.544], [9.973, 2.531, 15.126], [2.52, 6.674, 22.534], [2.955, 9.202, 17.423], [6.022, 6.676, 22.536], [4.271, 5.381, 22.164], [5.787, 3.968, 17.225], [4.269, 3.908, 20.776], [9.52, 9.48, 22.596], [9.524, 1.424, 22.544], [10.242, 8.43, 17.143], [2.872, 4.101, 14.633], [1.432, 2.568, 15.197], [2.519, 1.421, 22.547], [5.077, 0.737, 15.571], [6.019, 4.235, 22.59], [3.978, 1.57, 18.503], [5.803, 2.501, 18.88], [3.707, 5.111, 17.44], [2.52, 2.791, 21.071], [0.772, 6.633, 20.581], [4.272, 6.634, 20.581], [2.524, 9.479, 22.591], [8.615, 4.95, 14.949], [9.524, 6.674, 22.538], [4.217, 7.578, 16.686], [0.998, 4.3, 16.386], [0.772, 1.381, 20.589], [6.044, 5.198, 18.888], [4.965, 6.687, 11.043], [9.52, 2.793, 21.07], [4.59, 6.637, 18.541], [4.269, 1.382, 20.589], [6.025, 8.045, 21.062], [4.52, 2.423, 16.724], [4.274, 0.128, 22.172], [4.277, 9.161, 20.778], [9.841, 2.667, 18.463], [9.346, 3.896, 16.55], [0.772, 3.908, 20.779], [8.092, 3.012, 13.591], [0.876, 5.127, 18.727], [7.799, 1.15, 17.974], [1.343, 7.472, 12.243], [5.503, 4.437, 15.114], [2.217, 2.463, 10.136], [3.186, 10.003, 12.302], [7.092, 0.229, 11.267], [8.343, 2.841, 10.743], [6.749, 6.095, 16.773], [9.238, 5.305, 17.994], [4.591, 2.097, 14.151], [1.976, 9.048, 13.855], [3.0, 5.936, 11.466], [4.078, 9.444, 15.006]]}, "run_times": ["melt and quench of 2 cells with the learned potential PET-MAD, 64 runs (159 atoms): 1,928 to 5,851 s each on 4 vCPUs (AMD EPYC, Intel Xeon).", "r²SCAN relaxation, 124 runs (159 atoms): 124 to 1,254 s each on 16 vCPUs (AMD EPYC, Intel Xeon).", "HSE06 single point, 4 runs (159 atoms): 362 to 1,818 s each on 16 vCPUs (AMD EPYC, Intel Xeon)."]}